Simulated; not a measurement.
{"formula": "SbAsSe3", "space_group": "P2_1/m", "property": "Mössbauer parameters", "of": {"nucleus": "121Sb"}, "method": {"name": "r²SCAN+rVV10", "program": "dft", "known_error": "In our tests its isomer shifts missed 16 measured ones by 0.5 mm/s on average, and its quadrupole couplings missed 83 measured ones of various elements, three of them Sb's, by 10% in the median."}, "notes": ["The parameters are for atoms at rest. Velocities are for the γ ray of 37.13 keV. The coupling is eQVzz, for the ground level's tabulated quadrupole moment Q of −543 mb (Stone, IAEA, INDC(NDS)-0833, 2021).", "The isomer shift is against InSb, from the density at the nucleus by a straight line that is fitted to the measured shifts of 16 sites. In our tests that line put InSb itself at +0.47 mm/s, and not at zero. How well it ranks similar crystals hasn't been tested.", "Spin–orbit coupling is left out, which can move the gradients at and beside Sb. In our tests it moved some heavy elements' by next to nothing, and Bi's in Bi₂Se₃ by over half."], "caution": "The crystal's structure or ground state is in some doubt; see the notes after the results.", "structure": {"cell": {"a": 6.014, "b": 3.999, "c": 10.818, "beta": 87.35}, "sites": [["Sb", "2e", 0.2708, 0.25, 0.4328], ["As", "2e", 1.0042, 0.25, 0.8567], ["Se", "2e", 0.625, 0.25, 0.7427], ["Se", "2e", 0.764, 0.25, 1.0446], ["Se", "2e", 0.8611, 0.25, 0.3755]], "relaxed_in": "r²SCAN+rVV10", "starting_structure": "a calculated one from the Alexandria database"}, "values": {"sites": {"Sb": {"isomer_shift_mm_per_s": -5.48, "quadrupole_coupling_mm_per_s": 8.36, "Vzz_1e21_V_per_m2": -19.1, "asymmetry": 0.05, "Vzz_axis": "at 12° to its shortest bond (to Se)"}}}, "ground_state": {"method": "r²SCAN+rVV10", "program": "dft", "energy_above_hull_meV_per_atom": 102, "magnetic_order": "none"}, "notes_on_the_results": {"notes": ["By Löwdin's projections, Sb's valence shell holds 1.86 s and 2.56 p electrons, of which the p orbital along the axis of Vzz holds 0.93 electrons, and the two across it 0.81 each on average. These counts move charge from anions to cations, so they compare only between sites with like neighbours, and to about 0.03 electron. In our tests an imbalance of under 0.2 electron followed the gradient poorly. In a few test crystals an s electron was worth about −19 mm/s of shift, and a p electron +1.", "The remaining notes are on the crystal's structure and ground state.", "The crystal's relaxation moved far from the starting structure.", "Another structure of this formula, one from Alexandria in space group Pnma, lies 88 meV per atom below the crystal.", "In r²SCAN+rVV10, a gap as narrow as this crystal's is often half the real one, or less."]}, "run_times": {"this_property": ["r²SCAN+rVV10 single point with electric field gradients (10 atoms, 144 k-points): 25 s on 4 vCPUs (AMD EPYC).", "r²SCAN+rVV10 single point (10 atoms, 144 k-points): 28 s on 4 vCPUs (AMD EPYC).", "Together these used 3.5 vCPU-minutes."]}}